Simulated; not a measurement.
{"formula": "TaMoB4", "space_group": "Immm", "property": "relaxed structure and formation energy", "method": {"name": "r²SCAN", "program": "dft", "known_error": "On alloys and other crystals with few anions or none in our tests, it missed measured formation enthalpies by 0.05 eV per atom and volumes by 1.5% on average. Its competing phases and elements may have used any of our builds. Put on one zero, their energies agreed within 0.13 meV per atom in nine of ten, but about one magnetic run in fifty ended in another state."}, "notes": ["A learned potential took the relaxation's first steps, and DFT finished it. No distortion of lower symmetry was looked for, except any that an order of spins or orbitals brings, so the crystal may be unstable against one.", "The values with spin–orbit coupling rest on a further run, with no atom moved. All the others leave it out.", "The hull is built from a list of measured and predicted phases of these elements, in the same method. Most of those were relaxed by a learned potential and then loosely by DFT, which in a few left the potential's cell as it was.", "In our tests the cohesive energies of 22 transition metals missed by 0.4 eV per atom on average, and a compound carries its elements' errors in proportion.", "The states at the Fermi level are averaged over about 0.1 eV.", "The formation energy is relative to bcc Ta, bcc Mo and α-rhombohedral B.", "Our list of phases has no other structure of this formula, so none was compared."], "structure": {"cell": {"a": 3.065, "b": 5.316, "c": 6.572}, "sites": [["Ta", "2a", 0, 0, 0], ["Mo", "2c", 0.5, 0.5, 0], ["B", "8l", 0, 0.3324, 0.2506]], "relaxed_in": "r²SCAN", "before_relaxation": {"source": "a calculated one from the Open Quantum Materials Database", "space_group": "Immm", "cell": {"a": 3.073, "b": 5.327, "c": 6.611}, "sites": [["Ta", "2a", 0, 0, 0], ["Mo", "2c", 0.5, 0.5, 0], ["B", "8l", 0, 0.3323, 0.2509]]}}, "values": {"formation_energy_eV_per_atom": -0.488, "energy_above_hull_meV_per_atom": 120, "cohesive_energy_eV_per_atom": 6.88, "band_gap_eV": 0.0, "states_at_fermi_level_per_eV_per_atom": 0.33, "unenhanced_sommerfeld_coefficient_mJ_per_K2_per_mol_of_atoms": 0.78, "density_g_per_cm3": 9.93, "volume_Å3_per_atom": 8.92, "magnetic_order": "none", "formation_energy_with_spin_orbit_eV_per_atom": -0.483, "band_gap_with_spin_orbit_eV": 0.0, "states_at_fermi_level_with_spin_orbit_per_eV_per_atom": 0.33, "dimensions_of_bonding": 3, "is_polar": false, "nearest_neighbours_Å": {"B–B": 1.77, "Mo–B": 2.41, "Ta–B": 2.41}, "neighbours": {"Ta": "12 B (8 at 2.41 and 4 at 2.42 Å), 2 Ta at 3.07 Å and 6 Mo (4 at 3.07 and 2 at 3.29 Å)", "Mo": "12 B (4 at 2.41 and 8 at 2.42 Å), 2 Mo at 3.07 Å and 6 Ta (4 at 3.07 and 2 at 3.29 Å)", "B": "3 B (2 at 1.77 and 1 at 1.78 Å), 3 Mo (1 at 2.41 and 2 at 2.42 Å) and 3 Ta (2 at 2.41 and 1 at 2.42 Å)"}, "lowest_mixture_of_other_formulas": [{"formula": "Ta5B12", "space_group": "R-3m", "share_of_atoms": 0.567, "formation_energy_eV_per_atom": -0.711, "structure_is_from": "our own calculations"}, {"formula": "MoB2", "space_group": "R-3m", "share_of_atoms": 0.3, "formation_energy_eV_per_atom": -0.449, "structure_is_from": "the Materials Project"}, {"formula": "MoB", "space_group": "I4_1/amd", "share_of_atoms": 0.133, "formation_energy_eV_per_atom": -0.525, "structure_is_from": "the Materials Project"}], "energy_above_that_mixture_meV_per_atom": 120}, "notes_on_the_results": {"notes": ["No lower state came from starting with parallel or opposed spins."]}, "run_times": {"relaxation_and_ground_state": ["The learned potential PET-MAD, first guess at the structure, which DFT may not use (6 atoms): 11 s on 4 vCPUs (AMD EPYC).", "r²SCAN single point, 8 runs: from 4 s (6 atoms, 192 k-points, spin-polarised) to 9 s (12 atoms, 288 k-points, spin-polarised, light settings) on 4 vCPUs (AMD EPYC), summing to 44 s.", "r²SCAN single point, 3 runs (12 atoms, spin-polarised, light settings): from 4 s (288 k-points) to 16 s (384 k-points) on 16 vCPUs, summing to 28 s.", "r²SCAN relaxation (6 atoms, 720 k-points, 5 steps): 7 s on 4 vCPUs (AMD EPYC).", "r²SCAN relaxation (6 atoms, 1,728 k-points, 5 steps): 6 s on 16 vCPUs (AMD EPYC).", "r²SCAN single point with band energies (6 atoms, 864 k-points, bands at 645 k-points): 4 s on 16 vCPUs (AMD EPYC).", "r²SCAN single point with density of states (6 atoms, 360 k-points, 2,880-point k-mesh for the density of states): 7 s on 4 vCPUs (AMD EPYC).", "r²SCAN+SOC single point with density of states (6 atoms, 360 k-points, 2,880-point k-mesh for the density of states): 9 s on 16 vCPUs (AMD EPYC).", "Together these used 17 vCPU-minutes."]}}